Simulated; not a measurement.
{"formula": "TiFeRhPt", "space_group": "I-4m2", "property": "plasma frequency and Fermi velocity", "method": {"name": "r²SCAN", "program": "The DFT code and BoltzTraP2 26.3.1", "known_error": "In our tests on 28 metals, its plasma frequencies missed the measured ones by 13% in the median and were mostly too high, most of all in the magnets Fe and FeSn, at 1.7 and 2.6 times the measured."}, "notes": ["BoltzTraP2 interpolated the bands from 301 irreducible k-points. The sums over the Fermi surface are at 300 K, without spin–orbit coupling. The plasma frequency is Drude's, unscreened. All electrons are taken to have one mean free path λ, which isn't calculated. Correlations that make electrons heavier are left out.", "These are the figures of the magnetic order that is given, and can change much with that order.", "The remaining notes are on the crystal's structure and ground state.", "r²SCAN puts the magnetic metals Cr, Fe and Co too low in energy beside many of their compounds, so one that has been made can seem unstable, most of all where that element is among its competing phases.", "r²SCAN can give a metal moments that are too large, or that the real one lacks, and can choose the wrong order."], "values": {"plasma_frequency_eV": 4.92, "rms_fermi_velocity_1e5_m_per_s": 4.47, "resistivity_times_mean_free_path_1e-16_ohm_m2": 10.5, "lowest_plasma_frequency_eV": 4.63, "highest_plasma_frequency_eV": 5.46, "resistivity_times_mean_free_path_along_best_axis_1e-16_ohm_m2": 9.18, "resistivity_times_mean_free_path_along_worst_axis_1e-16_ohm_m2": 11.3, "spin_polarisation_of_current_percent": -12}, "structure": {"cell": {"a": 3.944, "c": 7.293}, "sites": [["Ti", "2a", 0, 0, 0], ["Fe", "2b", 0, 0, 0.5], ["Rh", "2c", 0, 0.5, 0.25], ["Pt", "2d", 0, 0.5, 0.75]], "relaxed_in": "r²SCAN", "starting_structure": "a calculated one from the Alexandria database"}, "ground_state": {"method": "r²SCAN", "program": "dft", "energy_above_hull_meV_per_atom": 32, "magnetic_order": "ferromagnetic"}, "notes_on_the_results": {"notes": ["The plasma frequency is 4.63 eV in the ab plane and 5.46 along c, with a root mean square of 4.92.", "The resistivity times λ is 11.3 × 10⁻¹⁶ Ω m² in the ab plane and 9.18 along c, with a harmonic mean of 10.5.", "The mean plasma frequency is 3.26 eV for the majority spin and 3.69 eV for the minority spin, which add in squares. In these sums the two spins have 0.17 and 0.49 states per eV and atom, with root-mean-square velocities of 5.81 and 3.89 × 10⁵ m/s. With one relaxation time, the current's spin polarisation is 12%, in favour of the minority spin."]}, "run_times": {"this_property": ["r²SCAN single point with band energies, 3 runs (4 atoms, 3,888 k-points, spin-polarised): from 14 s (bands at 163 k-points) to 19 s (bands at 320 k-points) on 16 vCPUs (AMD EPYC), summing to 50 s.", "BoltzTraP2, band interpolation and Boltzmann transport, 2 runs (4 atoms, 8 bands): 14 s (301 irreducible k-points) and 16 s (163 irreducible k-points) on 4 vCPUs (AMD EPYC).", "Together these used 15 vCPU-minutes."]}}